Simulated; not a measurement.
{"formula": "ZnV2O6", "space_group": "C2/m", "property": "point defect", "of": {"defect": "V on Zn's site"}, "method": {"name": "DD-RSH-CAM supercell at one k-point, with the atoms relaxed from where r²SCAN left them after a search in PBEsol, and corrected for its size, with r²SCAN's changes of energy in a larger supercell of 144 atoms", "program": "VASP 6.6.1, with our DFT code for the band gap and the permittivities, and pydefect 0.10.1 for the correction", "known_error": "This sort of defect wasn't checked systematically, but donors' levels deeper than 0.1 eV were 0.4 eV from measured ones on average, and anion vacancies' 0.2 eV; those tests had no larger supercell and no relaxation in the hybrid."}, "notes": ["Charges from +3 to −1 were calculated, in a supercell of 72 atoms whose images lie 9.6 Å apart. There, at one mean-value k-point, away from Γ, VASP relaxed 28 defect structures with PBEsol, and then, with r²SCAN, the best at each charge that the defect held. A relaxation stops, often at its first step in the second functional, once it is predicted to gain under 4 meV more in the first or 8 meV in the second, and that gain is counted. One that runs out of steps may have up to 50 meV left. The size correction (after Kumagai and Oba) uses a static permittivity of 10 to 27 by axis.", "The remaining notes are on the crystal's structure and ground state.", "A measured crystal that otherwise matches it is reported with a distortion to a lower symmetry, which the calculated one lacks.", "In our tests on thirteen oxides of pentavalent V, the gap in r²SCAN was from 13% narrower than the measured one to 30% wider, and more often wider."], "caution": "Some of these results are doubtful; see the notes after them.", "values": {"stable_charges": null, "transition_levels": null}, "structure": {"cell": {"a": 9.265, "b": 3.478, "c": 6.632, "beta": 110.34}, "sites": [["Zn", "2a", 0, 0, 0], ["V", "4i", 0.1958, 0, 0.6607], ["O", "4i", 0.0379, 0, 0.7276], ["O", "4i", 0.3059, 0, 0.4325], ["O", "4i", 0.3458, 0, 0.8888]], "relaxed_in": "r²SCAN", "starting_structure": "a calculated one from the Materials Project"}, "ground_state": {"method": "r²SCAN", "program": "our DFT code", "energy_above_hull_meV_per_atom": 4, "magnetic_order": "none"}, "notes_on_the_results": {"notes": ["VASP then relaxed the perfect cell and five of the defect's structures in DD-RSH-CAM, on the same lattice. The perfect cell's atoms moved by up to 0.09 Å, which gained 1.26 eV, and the defect's structures were given the same moves beforehand. The valence-band top is the perfect cell's highest level, moved by r²SCAN's step from its k-point to the true top. The gap of 5.21 eV is DD-RSH-CAM's by our DFT code on r²SCAN's structure, plus the 0.34 eV by which relaxing widened it at the cell's k-point. DD-RSH-CAM's share of exact exchange falls from 100% at short range to 19% at long range, which is the inverse of the crystal's electronic permittivity, and is half way between at 0.3 Å. Where a band edge is made of d levels whose shell isn't full, DD-RSH-CAM's gap can be far too wide: by 1 to 3 eV in the monoxides from MnO to NiO (Liu et al., 2020, J. Phys.: Condens. Matter 32, 015502). In our tests it is 0.7 eV too wide in TiO₂, whose shell is empty, and in LiCoO₂, whose cobalt has no moment, it is 6.5 eV where HSE06 gives 4.2.", "With r²SCAN, VASP also relaxed the states that are stable or nearly so in a larger supercell, of 144 atoms whose images lie 12.6 Å apart, and corrected them likewise. That changed their energies by +0.05 eV at +3, +0.03 eV at +2, +0.03 eV at +1, 0.00 eV at 0 and +0.08 eV at −1. DD-RSH-CAM wasn't run in that cell, and its energies at those charges are given the same changes.", "Its levels in DD-RSH-CAM aren't settled, since not every run finished soundly.", "Counting from the valence-band top, the study from r²SCAN's energies, in HSE06's gap of 3.8 eV, has (+3/+2) at 1.70 eV; (+2/+1) at 1.97 eV; (+1/0) at 2.83 eV. That puts (+3/+2) 2.12 eV, (+2/+1) 1.84 eV and (+1/0) 0.99 eV below HSE06's conduction-band bottom.", "These further numbers aren't settled. By DD-RSH-CAM's own states, at +3, +2, +1 and 0, (+3/+2) lies 1.30 eV above the valence-band top, (+2/+1) lies 1.75 eV above the valence-band top and (+1/0) lies 2.43 eV below the conduction-band bottom."]}, "run_times": {"this_property": ["Our DFT code, r²SCAN DFPT permittivity and Born charges with their ground state (9 atoms, 144 k-points, further k-points of its own for the field's response): 7 s on 16 vCPUs (AMD EPYC).", "Our DFT code, RPA@r²SCAN dielectric matrix at one q-point with its ground state (9 atoms, 9 k-points, 899 empty bands, 150 eV screening cutoff): 14 s on 16 vCPUs (AMD EPYC).", "Our DFT code, DD-RSH-CAM single point (9 atoms, 108 k-points): 35 s on 16 vCPUs (AMD EPYC).", "Our DFT code, DD-RSH-CAM's screened stand-in single point with band energies (9 atoms, 108 k-points, bands at 6 k-points): 62 s on 16 vCPUs (AMD EPYC).", "Our DFT code, r²SCAN single point (9 atoms, 108 k-points): 6 s on 4 vCPUs (AMD EPYC).", "Our DFT code, HSE06 single point with band energies (9 atoms, 108 k-points, bands at 6 k-points): 59 s on 16 vCPUs (AMD EPYC).", "Our DFT code, r²SCAN single point with band energies (9 atoms, 240 k-points, bands at 4 k-points): 9 s on 4 vCPUs (AMD EPYC).", "Our DFT code, r²SCAN DFPT Γ-point phonons, permittivity and Born charges with their ground state (9 atoms, 144 k-points, further k-points of its own for the field's response): 16 s on 16 vCPUs (AMD EPYC).", "pydefect, finite-size charge corrections, 33 runs: 2 to 4 s each on 4 vCPUs, summing to 72 s.", "Its runs, timed or not, include those on the perfect crystal, and the semilocal search for the defect's structures."]}}